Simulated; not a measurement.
{"formula": "Ti4FePt5", "space_group": "P4/mmm", "property": "magnetic ground state among collinear orders", "method": {"name": "r²SCAN", "program": "dft", "known_error": "On metals of V to Ni other than oxides and halides in our tests, it told rightly whether a magnet has a net moment or is an antiferromagnet in 82 of 96, made strong magnets' net moments 14% too large on average, and gave moments to 13 of 22 that have no magnetic order. Its competing phases and elements may have used any of our builds. Put on one zero, their energies agreed within 0.13 meV per atom in nine of ten, but about one magnetic run in fifty ended in another state."}, "notes": ["The moments are spins alone, and a site's is that within a sphere whose radius is about 0.4 of its atom's shortest bond.", "A label such as Ti1 counts that element's sites, in the structure's order.", "The values with spin–orbit coupling rest on a further run, with no atom moved and the spins started along c. All the others leave it out.", "Moments that are too large can reverse the polarisation's sign, as they do in iron.", "r²SCAN puts the magnetic metals Cr, Fe and Co too low in energy beside many of their compounds, so one that has been made can seem unstable, most of all where that element is among its competing phases.", "In our tests r²SCAN made most magnetic metals' net moments too large, a few by over half. A weak moment can be several times too large, and even a large one may not be real."], "caution": "Some of these results are doubtful; see the notes after them.", "structure": {"cell": {"a": 3.342, "c": 13.79}, "sites": [["Ti", "2g", 0, 0, 0.1877], ["Ti", "2g", 0, 0, 0.3976], ["Fe", "1a", 0, 0, 0], ["Pt", "1d", 0.5, 0.5, 0.5], ["Pt", "2h", 0.5, 0.5, 0.0972], ["Pt", "2h", 0.5, 0.5, 0.2988]], "relaxed_in": "r²SCAN", "starting_structure": "a calculated one from the Alexandria database"}, "values": {"magnetic_order": "ferrimagnetic", "kind_of_order_is_decided_in_this_method": true, "net_moment_μB_per_formula_unit": 0.44, "magnetisation_T": 0.033, "site_moments_μB": {"Ti1": -0.5, "Ti2": -0.56, "Fe": 3.02, "Pt2": 0.11}, "spin_polarisation_at_fermi_level_percent": -47, "with_spin_orbit": {"sizes_of_spin_moments_μB": {"Ti": 0.55, "Fe": 3.0}, "net_spin_moment_μB_per_formula_unit": 0.26}, "without_it_on_the_same_k_points": {"sizes_of_spin_moments_μB": {"Ti": 0.56, "Fe": 3.01}, "net_spin_moment_μB_per_formula_unit": 0.21}, "list_of_orders": [{"order": "parallel spins on Fe with Ti2 opposed", "energy_meV_per_magnetic_atom": -26}, {"order": "parallel spins", "energy_meV_per_magnetic_atom": 0}, {"order": "spins opposed in none of the Fe–Fe pairs at 3.34 Å, none at 4.72 Å and half at 13.78 Å", "energy_meV_per_magnetic_atom": 11.0}, {"order": "spins opposed in all of the Fe–Fe pairs at 3.34 Å, none at 4.72 Å and none at 13.78 Å", "energy_meV_per_magnetic_atom": 13.1}]}, "ground_state": {"method": "r²SCAN", "program": "dft", "energy_above_hull_meV_per_atom": 96}, "notes_on_the_results": {"notes": ["By their coarse meshes of k-points, the list's energies can be several meV off.", "The polarisation is averaged over about 0.1 eV, and is negative since it favours the minority spin.", "This is the lowest state found from ten collinear starts. The list's distances and energies, per Fe, are from rougher runs with fewer k-points, on the structure relaxed from parallel spins. With the two compared states relaxed and with the full k-points, the best other state whose large spins aren't parallel (spins opposed in none of the pairs at 3.34 Å, none at 4.72 Å and all at 13.78 Å) lies 27 meV per Fe higher. The list leaves out further states, from +16.9 up."]}}